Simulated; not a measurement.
{"property": "how strain changes a hop's barrier", "host": "rock-salt TiN", "formula": "TiN", "defect": "Pd on a site of Ti paired with a vacancy of Ti", "symbol": "Pd_Ti–v_Ti", "method": "Plane-wave PAW DFT, in a supercell of 128 sites with 4×4×4 k-points, Methfessel–Paxton smearing of 0.2 eV and the defect's own symmetry, at 0 K and without vibrations, dispersion or spin–orbit coupling. The starts are the lowest form and the highest saddle of the lowest path for long-range travel that a search with elastic bands had found in r²SCAN, without strain and with an older build. That path keeps the vacancy within 4.3 Å of the guest. PBEsol relaxed the atoms to 0.005 eV/Å without strain, and to 0.01 at each strain of the series. The saddle, to twice those forces, came from a minimum-mode search on 2×2×2 k-points that tested its curvature and order once but not its ends, and was mostly followed by relaxations across that mode and our own Newton steps along it. r²SCAN and RPBE each moved the atoms again, without strain. Each method has its own lattice and elastic constants, and its cutoff's middle is 510 eV in PBEsol, 570 eV in r²SCAN and 510 eV in RPBE. Each relaxed cell was searched for lower electronic states of that symmetry. A strained one starts from the unstrained structure and magnetic order, so another form may come lower under strain. Dipoles come from the stress less the perfect supercell's, averaged over the defect's own symmetry.", "known_error": "This kind missed its check against measurements. The main methods missed five measured migration volumes, all small and four of them in metals, by 93% of their mean size on average, and one in its sign. PBEsol came within 15% on average of ten activation volumes of diffusion in Cu, Ag, Au and Al, but those are mostly the vacancy's formation. Five interstitials' anisotropies at rest in bcc metals came within 4% on average, though four were measured only as one range. No compound or saddle's anisotropy was checked. The k-mesh suits the barrier and the migration volume, in which its error mostly cancels, but is coarse for each state's own relaxation volume and dipole. ", "definitions": "Strain and stress are positive in tension. The conventional cell's a lies along x and its b in the plane of x and y, and tensors are listed as xx, yy, zz, yz, xz and xy. The elastic dipole is minus the formation energy's slope in the strain, with the atoms' chemical potentials fixed. The relaxation volume is that energy's slope in the pressure, where 1 Å³ is 6.24 meV/GPa. It's the crystal's change of volume at a fixed number of sites. An atom's listed neighbours are only its nearest, and may leave out bonds that are over about a tenth longer. So these volumes and the series leave out the new site that a vacancy's atom may take elsewhere, which its formation volume and enthalpy would include. The barrier is the saddle's energy over the lowest form's, which needn't lie beside it, and leaves out the defect's formation. The migration dipole is the saddle's less the mean over the lowest form's orientations, and a positive migration volume means that pressure raises the barrier. Under biaxial strain the crystal is a film on the named plane with a free face, and under uniaxial stress a bar along the named direction with free sides, both by linear elasticity. Slopes are for the printed orientation under each equivalent plane or direction. The series takes at each sign the one that lowers the energy most, as if the defect could turn, and does so for the form and the saddle separately, so it gives the easiest copy of this hop, which needn't be enough for long-range travel. The barrier's slopes hold only while a strain splits the lowest form's orientations by less than kT.", "notes": ["Another form lay within 0.15 eV of the lowest, and could fall below it under strain.", "At a biaxial strain of -2% in PBEsol, the saddle may have changed its form, as an atom moved 0.38 Å.", "At a biaxial strain of -1% in PBEsol, the saddle may have changed its form, as an atom moved 0.38 Å and its energy is 26 meV higher than the stresses account for.", "At a uniaxial strain of -1% in PBEsol, the saddle may have changed its form, as an atom moved 0.40 Å and its energy is 20 meV higher than the stresses account for.", "At a uniaxial strain of +1% in PBEsol, the saddle may have changed its form, as an atom moved 0.43 Å and its energy is 21 meV higher than the stresses account for."], "host_crystal": {"space_group": "Fm-3m", "a_b_c_Å": {"PBEsol": [4.204, 4.204, 4.204], "r²SCAN": [4.232, 4.232, 4.232], "RPBE": [4.274, 4.274, 4.274]}, "volume_per_atom_Å3": {"PBEsol": 9.29, "r²SCAN": 9.47, "RPBE": 9.76}, "bulk_modulus_GPa": {"PBEsol": 301, "r²SCAN": 296, "RPBE": 262}, "elastic_constants_in_PBEsol_GPa": {"C11": 644, "C12": 129, "C44": 173}}, "lowest_form": {"structure_in_PBEsol": {"point_group_within_0.04_Å": "mm2", "in_words": "One Pd has 2 N at 2.00 Å, and lies 0.58 Å from a site of Ti, which in the perfect crystal has 6 neighbours at a mean 2.10 Å. A site of Ti, which in the perfect crystal has 6 neighbours at a mean 2.10 Å, is empty, with 6 N at 2.15 to 2.25 Å from its middle.", "nearest_atoms_Å": ["Pd -0.85 -0.85 0.00", "N 1.07 -1.39 0.00", "N -1.39 1.07 0.00", "N 0.85 0.85 2.15", "N 0.85 0.85 -2.15", "N 3.02 0.85 0.00", "N 0.85 3.02 0.00"]}, "Bader_charges_and_volumes_in_PBEsol": "Pd +0.35 e and 13.8 Å³; the perfect host's N -1.73 e and 10.8 Å³; the perfect host's Ti +1.73 e and 7.8 Å³", "elastic_dipole_eV": {"PBEsol": [6.2, 6.2, 1.7, 0.0, 0.0, -0.2], "r²SCAN": [7.0, 7.0, 2.1, 0.0, 0.0, -0.7], "RPBE": [6.8, 6.8, 2.8, 0.0, 0.0, -0.5]}, "relaxation_volume_Å3": {"PBEsol": 2.5, "r²SCAN": 2.9, "RPBE": 3.4}}, "saddle": {"structure_in_PBEsol": {"point_group_within_0.04_Å": "1", "in_words": "One Pd has 3 N at 1.99 to 2.15 Å, and lies 0.50 Å from a site of Ti, which in the perfect crystal has 6 neighbours at a mean 2.10 Å. One Ti lies between the sites, with 3 N at 1.83 to 1.98 Å and 1 N at 2.14 Å. A site of Ti, which in the perfect crystal has 6 neighbours at a mean 2.10 Å, is empty, with 6 N at 2.00 to 2.32 Å from its middle. A site of Ti, which in the perfect crystal has 6 neighbours at a mean 2.10 Å, is empty, with 6 N at 2.07 to 2.33 Å from its middle. The host's other largest moves are N by 0.37 Å.", "nearest_atoms_Å": ["Pd -0.86 -1.72 -1.00", "Ti 0.12 0.18 0.36", "N -0.88 1.01 -0.93", "N 1.54 0.76 1.49", "N -0.59 -1.30 1.46", "N 1.44 -1.23 -0.57", "N -0.67 -3.68 -0.69", "N -0.68 -1.28 -3.02", "N -0.68 2.88 1.36", "N -2.82 0.77 1.36", "N 1.41 2.91 -0.73", "N -0.68 0.77 3.52", "N -2.94 -1.29 -0.71", "N 3.57 0.77 -0.72", "N 1.40 0.78 -2.88"]}, "Bader_charges_and_volumes_in_PBEsol": "Pd +0.19 e and 13.1 Å³; Ti +1.82 e and 8.5 Å³", "elastic_dipole_eV": {"PBEsol": [12.2, 15.1, 15.5, -3.1, 8.9, -1.2], "r²SCAN": [11.8, 15.2, 15.5, -3.9, 8.6, -1.0], "RPBE": [11.9, 15.3, 15.1, -3.3, 8.0, -1.0]}, "relaxation_volume_Å3": {"PBEsol": 7.6, "r²SCAN": 7.7, "RPBE": 8.6}}, "hop": {"largest_moves_between_its_ends": "Ti by (2.0, 0.0, -2.0) Å", "barrier_eV": {"PBEsol": 3.02, "r²SCAN": 2.93, "RPBE": 2.66}, "migration_dipole_eV": {"PBEsol": [7.5, 10.4, 10.8, -3.1, 8.9, -1.2], "r²SCAN": [6.5, 9.9, 10.1, -3.9, 8.6, -1.0], "RPBE": [6.3, 9.8, 9.6, -3.3, 8.0, -1.0]}, "migration_volume_Å3": {"PBEsol": 5.1, "r²SCAN": 4.8, "RPBE": 5.3}, "slopes_of_the_barrier": {"meV_per_%_of_biaxial_strain": {"(0 0 1)": {"PBEsol": -135, "r²SCAN": -119, "RPBE": -117}, "(0 1 0)": {"PBEsol": -141, "r²SCAN": -123, "RPBE": -115}, "(1 0 0)": {"PBEsol": -183, "r²SCAN": -171, "RPBE": -165}}, "meV_per_%_of_strain_under_uniaxial_stress": {"[1 0 0]": {"PBEsol": -39, "r²SCAN": -29, "RPBE": -27}, "[0 1 0]": {"PBEsol": -74, "r²SCAN": -69, "RPBE": -68}, "[0 0 1]": {"PBEsol": -78, "r²SCAN": -72, "RPBE": -66}}}, "classical_rates_with_an_assumed_prefactor_of_1e13_per_s": {"at_400_°C": {"log10_of_hops_per_s": {"PBEsol": -9.6, "r²SCAN": -8.9, "RPBE": -6.9}, "factor_at_1_GPa_of_pressure": {"PBEsol": 0.58, "r²SCAN": 0.6, "RPBE": 0.57}, "range_of_the_methods_in_decades": 2.7}}}, "agreement_of_the_methods": "Each of the defect's volumes and slopes has 3 methods. Of the 9 that aren't close to zero, they agree on every sign, and their range is a median 13% of the largest size.", "series_in_PBEsol": {"hydrostatic_pressure": {"volume_change_%": [-1.5, 0.0, 1.5], "pressure_GPa": [4.67, 0.0, -4.36], "lowest_form": {"mean_distance_from_Pd_to_its_2_nearest_N_Å": [1.993, 1.997, 1.999], "mean_distance_from_an_empty_site_of_Ti_to_its_neighbours_Å": [2.17, 2.189, 2.209]}, "saddle": {"mean_distance_from_Pd_to_its_3_nearest_N_Å": [2.063, 2.073, 2.084], "mean_distance_from_an_empty_site_of_Ti_to_its_neighbours_less_any_that_has_left_its_site_Å": [2.153, 2.167, 2.181]}, "barrier_eV": [3.163, 3.015, 2.875]}, "biaxial_strain_on_(0 0 1)_unless_another_is_named": {"strain_%": [-2.0, -1.0, 0.0, 1.0, 2.0], "stress_GPa": [-16.43, -7.69, 0.0, 6.76, 12.67], "volume_change_per_unit_strain": 1.6, "lowest_form": {"plane": ["(0 1 0)", "(0 1 0)", null, "(0 0 1)", "(0 0 1)"], "mean_distance_from_Pd_to_its_2_nearest_N_Å": [2.001, 1.998, 1.997, 2.008, 2.02], "mean_distance_from_an_empty_site_of_Ti_to_its_neighbours_Å": [2.153, 2.171, 2.189, 2.213, 2.236]}, "saddle": {"plane": ["(0 0 1)", "(0 0 1)", null, "(1 0 0)", "(1 0 0)"], "mean_distance_from_Pd_to_its_3_nearest_N_Å": [2.056, 2.064, 2.073, 2.084, 2.101], "mean_distance_from_an_empty_site_of_Ti_to_its_neighbours_less_any_that_has_left_its_site_Å": [2.139, 2.152, 2.167, 2.181, 2.196]}, "barrier_eV": [3.359, 3.205, 3.015, 2.855, 2.661]}, "uniaxial_stress_along_[1 0 0]_unless_another_is_named": {"strain_%": [-1.0, 0.0, 1.0], "stress_GPa": [-6.35, 0.0, 5.67], "volume_change_per_unit_strain": 0.67, "lowest_form": {"direction": ["[0 0 1]", null, "[1 0 0]"], "mean_distance_from_Pd_to_its_2_nearest_N_Å": [2.001, 1.997, 2.002], "mean_distance_from_an_empty_site_of_Ti_to_its_neighbours_Å": [2.184, 2.189, 2.199]}, "saddle": {"direction": ["[1 0 0]", null, "[0 0 1]"], "mean_distance_from_Pd_to_its_3_nearest_N_Å": [2.072, 2.073, 2.077], "mean_distance_from_an_empty_site_of_Ti_to_its_neighbours_less_any_that_has_left_its_site_Å": [2.16, 2.167, 2.174]}, "barrier_eV": [3.116, 3.015, 2.989]}}, "run_times": ["PBEsol relaxation and search for lower states of the perfect supercell, in the DFT code (128 atoms): 54 s on 32 vCPUs (AMD EPYC).", "PBEsol relaxation and search for lower states, in the DFT code (127 atoms): 758 s on 32 vCPUs (Intel Xeon).", "PBEsol relaxations and searches for lower states under strain of the perfect supercell, in the DFT code, 6 runs (128 atoms): 111 to 701 s each on 32 vCPUs (AMD EPYC, Intel Xeon).", "PBEsol relaxations and searches for lower states under strain, in the DFT code, 3 runs (127 atoms): 532 to 1,634 s each on 32 vCPUs (AMD EPYC, AMD EPYC 9755).", "PBEsol saddle search, in the DFT code (127 atoms): 959 s on 32 vCPUs (AMD EPYC 9755).", "PBEsol saddle search and search for lower states, in the DFT code (127 atoms): 2,348 s on 32 vCPUs (AMD EPYC).", "PBEsol saddle searches and searches for lower states under strain, in the DFT code, 3 runs (127 atoms): 3,379 to 10,766 s each on 32 vCPUs (AMD EPYC, Intel Xeon).", "r²SCAN relaxation and search for lower states of the perfect supercell, in the DFT code (128 atoms): 100 s on 32 vCPUs (AMD EPYC).", "r²SCAN relaxation and search for lower states, in the DFT code (127 atoms): 849 s on 32 vCPUs (Intel Xeon).", "r²SCAN saddle search and search for lower states, in the DFT code (127 atoms): 5,398 s on 32 vCPUs (Intel Xeon).", "RPBE relaxation and search for lower states of the perfect supercell, in the DFT code (128 atoms): 62 s on 32 vCPUs (AMD EPYC).", "RPBE relaxation and search for lower states, in the DFT code (127 atoms): 447 s on 32 vCPUs (AMD EPYC).", "RPBE saddle search and search for lower states, in the DFT code (127 atoms): 3,126 s on 32 vCPUs (AMD EPYC)."]}